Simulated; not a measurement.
{"formula": "ZrGa2", "space_group": "Imma", "property": "electric field gradients and quadrupole couplings", "method": {"name": "r²SCAN", "program": "dft", "known_error": "In our tests on 74 crystals, 83 quadrupole couplings of various elements lay typically 10% from the measured ones, and within 25% four times in five, though small ones can be far off."}, "notes": ["The gradients are for atoms at rest. Vzz is the tensor's principal value of largest size. A coupling is the size of eQVzz/h, for the isotope's tabulated quadrupole moment Q (Stone, IAEA, INDC(NDS)-0833, 2021)."], "caution": "Some of these results are doubtful; see the notes after them.", "structure": {"cell": {"a": 4, "b": 6.605, "c": 7.911}, "sites": [["Zr", "4e", 0, 0.25, 0.0723], ["Ga", "8h", 0, 0.0506, 0.6544]], "relaxed_in": "r²SCAN", "starting_structure": "a calculated one from the Alexandria database"}, "values": {"sites": {"Zr": {"Vzz_1e21_V_per_m2": -3.94, "asymmetry": 0.04, "isotope": "91Zr", "quadrupole_coupling_size_MHz": 16.8, "highest_NQR_line_MHz": 5.03}, "Ga": {"Vzz_1e21_V_per_m2": 5.72, "asymmetry": 0.01, "Vzz_axis": "at 59° to its shortest bond (to Ga)", "isotope": "69Ga", "quadrupole_coupling_size_MHz": 23.7, "highest_NQR_line_MHz": 11.8}}}, "ground_state": {"method": "r²SCAN", "program": "dft", "energy_above_hull_meV_per_atom": 0, "magnetic_order": "none"}, "notes_on_the_results": {"notes": ["Among the atoms of Ga, Vzz lies along 2 different directions.", "By Löwdin's projections, Ga's p orbital along the axis of Vzz holds 0.70 electrons, and the two across it 0.82 each on average. These counts move charge from anions to cations, so they compare only between sites with like neighbours, and to about 0.03 electron. In our tests an imbalance of under 0.2 electron followed the gradient poorly.", "At Zr, a coarser mesh of k-points may change the gradient by up to a quarter, or by 0.04 × 10²¹ V/m² where it is small."]}, "run_times": {"this_property": ["r²SCAN single point with electric field gradients (6 atoms, 4,800 k-points): 21 s on 16 vCPUs (AMD EPYC).", "r²SCAN single point with electric field gradients (6 atoms, 1,728 k-points): 23 s on 4 vCPUs (AMD EPYC).", "r²SCAN single point (6 atoms, 1,008 k-points): 18 s on 4 vCPUs (AMD EPYC).", "Together these used 8.3 vCPU-minutes."]}}